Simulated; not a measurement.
{"formula": "CaScNi2Si4", "space_group": "Amm2", "property": "plasma frequency and Fermi velocity", "method": {"name": "r²SCAN", "program": "The DFT code and BoltzTraP2 26.3.1", "known_error": "In our tests on 28 metals, its plasma frequencies missed the measured ones by 13% in the median and were mostly too high, most of all in the magnets Fe and FeSn, at 1.7 and 2.6 times the measured."}, "notes": ["BoltzTraP2 interpolated the bands from 675 irreducible k-points. The sums over the Fermi surface are at 300 K, without spin–orbit coupling. The plasma frequency is Drude's, unscreened. All electrons are taken to have one mean free path λ, which isn't calculated. Correlations that make electrons heavier are left out."], "structure": {"cell": {"a": 3.842, "b": 3.912, "c": 16.674}, "sites": [["Ca", "2a", 0, 0, 0], ["Sc", "2b", 0.5, 0, 0.2159], ["Ni", "2a", 0, 0, 0.7795], ["Ni", "2b", 0.5, 0, 0.4291], ["Si", "2a", 0, 0, 0.3533], ["Si", "2a", 0, 0, 0.6488], ["Si", "2b", 0.5, 0, 0.5682], ["Si", "2b", 0.5, 0, 0.8537]], "relaxed_in": "r²SCAN", "starting_structure": "a calculated one from the Open Quantum Materials Database"}, "values": {"plasma_frequency_eV": 4.74, "rms_fermi_velocity_1e5_m_per_s": 6.39, "resistivity_times_mean_free_path_1e-16_ohm_m2": 14.4, "lowest_plasma_frequency_eV": 3.5, "highest_plasma_frequency_eV": 5.51, "resistivity_times_mean_free_path_along_best_axis_1e-16_ohm_m2": 10.3, "resistivity_times_mean_free_path_along_worst_axis_1e-16_ohm_m2": 25.8}, "ground_state": {"method": "r²SCAN", "program": "dft", "energy_above_hull_meV_per_atom": 10, "magnetic_order": "none"}, "notes_on_the_results": {"notes": ["The plasma frequency is 5.51 eV along a, 4.98 along b and 3.50 along c, with a root mean square of 4.74. On their own k-mesh, these sums have 0.33 states per eV and atom at the Fermi level.", "The resistivity times λ is 10.3 × 10⁻¹⁶ Ω m² along a, 13.8 along b and 25.8 along c, with a harmonic mean of 14.4."]}, "run_times": {"this_property": ["r²SCAN single point with band energies (8 atoms, 360 k-points, bands at 110 k-points): 25 s on 4 vCPUs (AMD EPYC).", "r²SCAN single point with band energies, 4 runs (8 atoms, 360 k-points): from 11 s (bands at 292 k-points) to 19 s (bands at 675 k-points) on 16 vCPUs (AMD EPYC), summing to 62 s.", "BoltzTraP2, band interpolation and Boltzmann transport, 3 runs (8 atoms, 4 bands): from 5 s (110 irreducible k-points) to 7 s (675 irreducible k-points) on 4 vCPUs (Intel Xeon), summing to 18 s.", "Together these used 19 vCPU-minutes."]}}